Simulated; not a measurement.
{"formula": "Sr2RhPaO6", "space_group": "Fm-3m", "property": "relaxed structure and formation energy", "method": {"name": "r²SCAN", "program": "dft", "known_error": "On compounds of Pa to Cm in our tests, with or without rVV10, it missed over 50 measured formation enthalpies by 0.07 to 0.08 eV per atom and 147 volumes by 2.2% on average. Its competing phases and elements may have used any of our builds. Put on one zero, their energies agreed within 0.13 meV per atom in nine of ten, but about one magnetic run in fifty ended in another state."}, "notes": ["A learned potential took the relaxation's first steps, and DFT finished it. No distortion of lower symmetry was looked for, except any that an order of spins or orbitals brings, so the crystal may be unstable against one.", "The values with spin–orbit coupling rest on a further run, with no atom moved. All the others leave it out. With Pa to Cm we haven't tested the coupling's effect on the formation energy against measurement, and it can differ much between functionals and between programs.", "The hull is built from a list of measured and predicted phases of these elements, in the same method. Most of those were relaxed by a learned potential and then loosely by DFT, which in a few left the potential's cell as it was.", "In our tests the cohesive energies of 22 transition metals missed by 0.4 eV per atom on average, and a compound carries its elements' errors in proportion.", "In our tests the cohesive energies of Th to Cm missed by up to 1 eV per atom.", "The formation energy is relative to fcc Sr (ferromagnetic in r²SCAN, unlike the real metal; the moments lower that metal by about 8 meV per Sr atom), fcc Rh, tetragonal Pa and O₂ molecules.", "Our list of phases has no other structure of this formula, so none was compared.", "Few compounds of Pa have been made, so a missing competing phase is likelier than usual.", "Protactinium has no stable isotope, so this crystal is radioactive.", "Where empty 5f levels set the gap, that in r²SCAN can be far narrower than a hybrid functional's, and we haven't tested it against measurement."], "values": {"formation_energy_eV_per_atom": -2.872, "energy_above_hull_meV_per_atom": 37, "cohesive_energy_eV_per_atom": 6.12, "band_gap_eV": 2.21, "gap_is_direct": false, "least_direct_gap_eV": 2.22, "density_g_per_cm3": 7.05, "volume_Å3_per_atom": 14.26, "magnetic_order": "none", "formation_energy_with_spin_orbit_eV_per_atom": -2.887, "band_gap_with_spin_orbit_eV": 2.13, "least_direct_gap_with_spin_orbit_eV": 2.13, "dimensions_of_bonding": 3, "is_polar": false, "nearest_neighbours_Å": {"Rh–O": 2.01, "Pa–O": 2.14, "Sr–O": 2.93}, "neighbours": {"Sr": "12 O at 2.93 Å [SrO₁₂ cuboctahedron]", "Rh": "6 O at 2.01 Å [RhO₆ octahedron]", "Pa": "6 O at 2.14 Å [PaO₆ octahedron]", "O": "1 Rh at 2.01 Å, 1 Pa at 2.14 Å and 4 Sr at 2.93 Å"}, "shortest_distances_of_other_pairs_Å": {"Sr–Rh": 3.59, "Sr–Pa": 3.59}, "lowest_mixture_of_other_formulas": [{"formula": "Sr4Pa2O9", "space_group": "P2_1/c", "share_of_atoms": 0.5, "formation_energy_eV_per_atom": -3.536, "structure_is_by_analogy": true}, {"formula": "SrRh2O4", "space_group": "Pnma", "share_of_atoms": 0.35, "formation_energy_eV_per_atom": -1.602, "structure_is_by_analogy": true}, {"formula": "SrPa2O6", "space_group": "C2/m", "share_of_atoms": 0.15, "formation_energy_eV_per_atom": -3.865, "structure_is_from": "our own calculations"}], "energy_above_that_mixture_meV_per_atom": 37}, "structure": {"cell": {"a": 8.293}, "sites": [["Sr", "8c", 0.25, 0.25, 0.25], ["Rh", "4a", 0, 0, 0], ["Pa", "4b", 0.5, 0.5, 0.5], ["O", "24e", 0.2424, 0, 0]], "relaxed_in": "r²SCAN", "before_relaxation": {"source": "a calculated one from the Alexandria database", "space_group": "Fm-3m", "cell": {"a": 8.366}, "sites": [["Sr", "8c", 0.25, 0.25, 0.25], ["Rh", "4a", 0, 0, 0], ["Pa", "4b", 0.5, 0.5, 0.5], ["O", "24e", 0.2434, 0, 0]]}}, "notes_on_the_results": {"notes": ["Through its 12 O, Sr shares faces with 6 Sr, 4 Rh and 4 Pa, and corners with 12 Sr. Through its 6 O, Rh shares faces with 8 Sr, and corners with 6 Pa. Through its 6 O, Pa shares faces with 8 Sr, and corners with 6 Rh.", "No moments survive from a start with parallel spins.", "The band gap is indirect, from X to Γ. The least direct gap lies at X."]}, "run_times": {"relaxation_and_ground_state": ["The learned potential PET-MAD, first guess at the structure, which DFT may not use (10 atoms): 15 s on 4 vCPUs (AMD EPYC).", "r²SCAN single point, 3 runs (10 atoms): from 9 s (4×4×4 k-mesh) to 11 s (4×4×4 k-mesh, spin-polarised) on 4 vCPUs (Intel Xeon), summing to 30 s.", "r²SCAN relaxation (10 atoms, 4×4×4 k-mesh, 5 steps): 16 s on 4 vCPUs (Intel Xeon).", "r²SCAN single point with band energies, 2 runs (10 atoms, 4×4×4 k-mesh): 9 s (bands at 22 k-points) and 20 s (bands at 33 k-points) on 4 vCPUs (Intel Xeon).", "r²SCAN+SOC single point with band energies (10 atoms, 4×4×4 k-mesh, bands at 8 k-points): 21 s on 4 vCPUs (Intel Xeon).", "Together these used 7.4 vCPU-minutes."]}}